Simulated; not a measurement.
{"formula": "Fe3Ge", "space_group": "P6_3/mmc", "property": "plasma frequency and Fermi velocity", "method": {"name": "r²SCAN", "program": "The DFT code and BoltzTraP2 26.3.1", "known_error": "In our tests on 28 metals, its plasma frequencies missed the measured ones by 13% in the median and were mostly too high, most of all in the magnets Fe and FeSn, at 1.7 and 2.6 times the measured."}, "notes": ["BoltzTraP2 interpolated the bands from 444 irreducible k-points. The sums over the Fermi surface are at 300 K, without spin–orbit coupling. The plasma frequency is Drude's, unscreened. All electrons are taken to have one mean free path λ, which isn't calculated. Correlations that make electrons heavier are left out.", "These are the figures of the magnetic order that is given, and can change much with that order.", "The remaining notes are on the crystal's structure and ground state.", "A real form can lie above another if it is made at high pressure or temperature. DFT can also misrank two forms, as r²SCAN puts rutile above anatase, and hcp Co above bcc.", "r²SCAN puts the magnetic metals Cr, Fe and Co too low in energy beside many of their compounds, so one that has been made can seem unstable, most of all where that element is among its competing phases.", "r²SCAN can give a metal moments that are too large, or that the real one lacks, and can choose the wrong order."], "structure": {"cell": {"a": 5.175, "c": 4.231}, "sites": [["Fe", "6h", 0.8392, 0.6784, 0.25], ["Ge", "2c", "1/3", "2/3", 0.25]], "relaxed_in": "r²SCAN", "starting_structure": "a measured one from the Crystallography Open Database"}, "values": {"plasma_frequency_eV": 4.84, "rms_fermi_velocity_1e5_m_per_s": 4.5, "resistivity_times_mean_free_path_1e-16_ohm_m2": 11.3, "lowest_plasma_frequency_eV": 4.46, "highest_plasma_frequency_eV": 5.51, "resistivity_times_mean_free_path_along_best_axis_1e-16_ohm_m2": 8.86, "resistivity_times_mean_free_path_along_worst_axis_1e-16_ohm_m2": 13.2, "spin_polarisation_of_current_percent": 68}, "ground_state": {"method": "r²SCAN", "program": "dft", "energy_above_hull_meV_per_atom": 37, "magnetic_order": "ferromagnetic"}, "notes_on_the_results": {"notes": ["The plasma frequency is 4.46 eV in the ab plane and 5.51 along c, with a root mean square of 4.84.", "The resistivity times λ is 13.2 × 10⁻¹⁶ Ω m² in the ab plane and 8.86 along c, with a harmonic mean of 11.3.", "The mean plasma frequency is 4.43 eV for the majority spin and 1.94 eV for the minority spin, which add in squares. In these sums the two spins have 0.20 and 0.34 states per eV and atom, with root-mean-square velocities of 6.78 and 2.27 × 10⁵ m/s. With one relaxation time, the current's spin polarisation is 68%, in favour of the majority spin.", "The remaining notes are on the crystal's structure and ground state.", "The crystal lies 37 meV per atom above another structure of this formula, one from the Materials Project in space group Pm-3m."]}, "run_times": {"this_property": ["r²SCAN single point with band energies, 5 runs (8 atoms, 1,200 k-points, spin-polarised): from 18 s (bands at 320 k-points) to 38 s (bands at 189 k-points) on 16 vCPUs, summing to 2.2 min.", "BoltzTraP2, band interpolation and Boltzmann transport, 3 runs (8 atoms, 11 bands): from 19 s (72 irreducible k-points) to 20 s (444 irreducible k-points) on 4 vCPUs (AMD EPYC), summing to 58 s.", "Together these used 39 vCPU-minutes."]}}